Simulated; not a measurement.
{"formula": "SrHfSe3", "space_group": "Pnma", "property": "relaxed structure and formation energy", "method": {"name": "r²SCAN+rVV10", "program": "dft"}, "notes": ["A learned potential took the relaxation's first steps, and DFT finished it. No distortion of lower symmetry was looked for, except any that an order of spins or orbitals brings, so the crystal may be unstable against one.", "The values with spin–orbit coupling rest on a further run, with no atom moved. All the others leave it out.", "The hull is built from a list of measured and predicted phases of these elements, in the same method. Most of those were relaxed by a learned potential and then loosely by DFT, which in a few left the potential's cell as it was.", "In our tests the cohesive energies of 22 transition metals missed by 0.4 eV per atom on average, and a compound carries its elements' errors in proportion.", "A label such as Se1 counts that element's sites, in the structure's order.", "The formation energy is relative to fcc Sr (ferromagnetic in r²SCAN+rVV10, unlike the real metal; the moments lower that metal by about 8 meV per Sr atom), hcp Hf and trigonal Se.", "Our list of phases has no other structure of this formula, so none was compared.", "The gap in r²SCAN+rVV10 is typically 20 to 30% too narrow, by our tests.", "With spin–orbit coupling a gap in r²SCAN+rVV10 is usually too narrow, so it needn't be nearer the real one than the gap without."], "caution": "Some of these results are doubtful; see the notes after them.", "values": {"formation_energy_eV_per_atom": -1.857, "energy_above_hull_meV_per_atom": 25, "cohesive_energy_eV_per_atom": 5.2, "band_gap_eV": 1.38, "gap_is_direct": true, "least_direct_gap_eV": 1.38, "density_g_per_cm3": 6.41, "volume_Å3_per_atom": 26.06, "magnetic_order": "none", "formation_energy_with_spin_orbit_eV_per_atom": -1.855, "band_gap_with_spin_orbit_eV": 1.17, "least_direct_gap_with_spin_orbit_eV": 1.17, "dimensions_of_bonding": 3, "is_polar": false, "nearest_neighbours_Å": {"Hf–Se": 2.64, "Sr–Se": 3.07}, "neighbours": {"Sr": "8 Se at 3.07 to 3.48 Å [1 more Se at 4.06 Å]", "Hf": "6 Se (2 at 2.64, 2 at 2.66 and 2 at 2.67 Å) [HfSe₆ octahedron]", "Se1": "2 Hf at 2.64 Å (148° apart) and 2 Sr at 3.07 Å", "Se2": "2 Hf at 2.66 and 2.67 Å (145° apart) and 3 Sr (1 at 3.10, 1 at 3.25 and 1 at 3.48 Å)"}, "shortest_distances_of_other_pairs_Å": {"Sr–Hf": 3.96}, "lowest_mixture_of_other_formulas": [{"formula": "HfSe2", "space_group": "P-3m1", "share_of_atoms": 0.6, "formation_energy_eV_per_atom": -1.545, "structure_is_from": "the Materials Project"}, {"formula": "SrSe", "space_group": "Fm-3m", "share_of_atoms": 0.4, "formation_energy_eV_per_atom": -2.388, "structure_is_from": "the Materials Project"}], "energy_above_that_mixture_meV_per_atom": 25}, "structure": {"cell": {"a": 7.41, "b": 10.129, "c": 6.945}, "sites": [["Sr", "4c", 0.0899, 0.25, 0.469], ["Hf", "4a", 0, 0, 0], ["Se", "4c", 0.484, 0.25, 0.6039], ["Se", "8d", 0.1922, 0.551, 0.6853]], "relaxed_in": "r²SCAN+rVV10", "before_relaxation": {"source": "a calculated one from the Open Quantum Materials Database", "space_group": "Pnma", "cell": {"a": 7.441, "b": 10.2, "c": 7.023}, "sites": [["Sr", "4c", 0.0877, 0.25, 0.4708], ["Hf", "4a", 0, 0, 0], ["Se", "4c", 0.4846, 0.25, 0.6025], ["Se", "8d", 0.1937, 0.5509, 0.6879]]}}, "notes_on_the_results": {"notes": ["Through its 8 Se, Sr shares faces with 2 Hf, edges with 4 Sr and 4 Hf, and corners with 6 Sr and 2 Hf. Through its 6 Se, Hf shares faces with 2 Sr, edges with 4 Sr, and corners with 2 Sr and 6 Hf (Hf–Se–Hf 145 to 148°).", "The relaxed crystal is itself among the listed phases, one built by analogy with a form of SrHfS₃.", "No moments survive from a start with parallel spins.", "The band gap is direct, at Γ.", "Its band edges weren't searched for again with spin–orbit coupling, so its gap with that may be too wide."], "on_the_method": {"known_error": "On compounds with a large volume per atom in our tests, it missed measured formation enthalpies by 0.06 eV per atom and volumes by 1.7% on average. Its competing phases and elements may have used any of our builds. Put on one zero, their energies agreed within 0.13 meV per atom in nine of ten, but about one magnetic run in fifty ended in another state."}}, "run_times": {"relaxation_and_ground_state": ["The learned potential PET-MAD, first guess at the structure, which DFT may not use (20 atoms): 12 s on 4 vCPUs (AMD EPYC).", "r²SCAN+rVV10 single point, 2 runs (20 atoms): 25 s (18 k-points) and 54 s (24 k-points, spin-polarised) on 4 vCPUs (Intel Xeon).", "r²SCAN+rVV10 single point (20 atoms, 72 k-points): 20 s on 16 vCPUs (Intel Xeon).", "r²SCAN+rVV10 relaxation (20 atoms, 24 k-points, 5 steps): 22 s on 16 vCPUs (Intel Xeon).", "r²SCAN+rVV10 single point with band energies (20 atoms, 24 k-points, bands at 42 k-points): 22 s on 16 vCPUs (Intel Xeon).", "r²SCAN+rVV10 single point with band energies (20 atoms, 24 k-points, bands at 8 k-points): 38 s on 4 vCPUs (Intel Xeon).", "r²SCAN+rVV10+SOC single point with band energies (20 atoms, 18 k-points, bands at 12 k-points): 22 s on 16 vCPUs (Intel Xeon).", "Together these used 32 vCPU-minutes."]}}